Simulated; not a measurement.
{"formula": "Rb6MnS4", "space_group": "P6_3mc", "property": "relaxed structure and formation energy", "method": {"name": "r²SCAN+rVV10", "program": "dft"}, "notes": ["A learned potential took the relaxation's first steps, and DFT finished it. No distortion of lower symmetry was looked for, except any that an order of spins or orbitals brings, so the crystal may be unstable against one.", "The hull is built from a list of measured and predicted phases of these elements, in the same method. Most of those were relaxed by a learned potential and then loosely by DFT, which in a few left the potential's cell as it was.", "In our tests the cohesive energies of 22 transition metals missed by 0.4 eV per atom on average, and a compound carries its elements' errors in proportion.", "A label such as Rb1 counts that element's sites, in the structure's order.", "The formation energy is relative to bcc Rb, antiferromagnetic δ-Mn (lower in r²SCAN+rVV10 than its usual form) and orthorhombic S₈.", "Its gap is called direct or indirect in the zone of the magnetic cell, which is twice as large as the crystal's primitive cell and folds its bands.", "Without a U, the gap in r²SCAN+rVV10 of a compound with moments on an open d shell can be several times too narrow.", "r²SCAN+rVV10 can choose the wrong magnetic order, or give one to a crystal that really has none."], "values": {"formation_energy_eV_per_atom": -1.291, "energy_above_hull_meV_per_atom": 0, "cohesive_energy_eV_per_atom": 3.18, "band_gap_eV": 1.59, "gap_is_direct": false, "least_direct_gap_eV": 1.61, "density_g_per_cm3": 3.25, "volume_Å3_per_atom": 32.31, "magnetic_order": "antiferromagnetic", "kind_of_order_is_decided_in_this_method": true, "net_moment_μB_per_formula_unit": 0.0, "dimensions_of_bonding": 3, "is_polar": true, "nearest_neighbours_Å": {"Mn–S": 2.46, "Rb–S": 3.25}, "neighbours": {"Rb1": "4 S (1 at 3.25, 2 at 3.28 and 1 at 3.30 Å) [RbS₄, with angles of 75, 104, 109 and 138°]", "Rb2": "6 S at 3.32 to 3.79 Å, 1 Mn at 3.57 Å and 2 Rb at 3.67 Å [RbS₆ octahedron, uneven bonds, angles 66 to 103°]", "Mn": "4 S (1 at 2.46 and 3 at 2.47 Å) [MnS₄ tetrahedron]", "S1": "1 Mn at 2.46 Å and 9 Rb (3 at 3.30, 3 at 3.41 and 3 at 3.79 Å)", "S2": "1 Mn at 2.47 Å and 7 Rb at 3.25 to 3.47 Å"}, "lowest_mixture_of_other_formulas": [{"formula": "Rb2S", "space_group": "Fm-3m", "share_of_atoms": 0.545, "formation_energy_eV_per_atom": -1.227, "structure_is_from": "the Materials Project"}, {"formula": "Rb2MnS2", "space_group": "Ibam", "share_of_atoms": 0.455, "formation_energy_eV_per_atom": -1.339, "structure_is_from": "the Materials Project"}], "energy_above_that_mixture_meV_per_atom": -13}, "structure": {"cell": {"a": 10.182, "c": 7.917}, "sites": [["Rb", "6c", 0.1466, 0.8534, 0], ["Rb", "6c", 0.471, 0.529, 0.3169], ["Mn", "2b", "1/3", "2/3", 0.7034], ["S", "2b", "1/3", "2/3", 0.0146], ["S", "6c", 0.1999, 0.8001, 0.6077]], "relaxed_in": "r²SCAN+rVV10", "before_relaxation": {"source": "a guess, made by putting other elements into another crystal's structure, and relaxing or resizing it with learned potentials", "space_group": "P6_3mc", "cell": {"a": 10.304, "c": 8.062}, "sites": [["Rb", "6c", 0.146, 0.854, 0], ["Rb", "6c", 0.4704, 0.5296, 0.3227], ["Mn", "2b", "1/3", "2/3", 0.709], ["S", "2b", "1/3", "2/3", 0.02], ["S", "6c", 0.2002, 0.7998, 0.6131]]}}, "notes_on_the_results": {"notes": ["Learned potentials relaxed some other structures of this formula and put them higher, and DFT didn't calculate them. The nearest is in space group P4_2/nmc, and is estimated to lie about 125 meV per atom higher.", "The relaxed crystal is itself among the listed phases, one built by analogy with a form of K₆MnS₄.", "The spins lie 7.1 Å or more apart and hardly couple, so they would be paramagnetic at all but the lowest temperatures."], "on_the_method": {"known_error": "On compounds with a large volume per atom in our tests, it missed measured formation enthalpies by 0.06 eV per atom and volumes by 1.7% on average. Its competing phases and elements may have used any of our builds. Put on one zero, their energies agreed within 0.13 meV per atom in nine of ten, but about one magnetic run in fifty ended in another state."}}, "run_times": {"relaxation_and_ground_state": ["The learned potential PET-OMat, first guess at the structure, which DFT may not use (22 atoms): 10 s on 4 vCPUs (AMD EPYC).", "r²SCAN+rVV10 single point, 6 runs (spin-polarised): from 14 s (44 atoms, 6 k-points, light settings) to 1.7 min (44 atoms, 40 k-points) on 16 vCPUs (Intel Xeon), summing to 3.6 min.", "r²SCAN+rVV10 single point, 3 runs (22 atoms, spin-polarised, light settings): from 31 s (16 k-points) to 44 s (12 k-points) on 4 vCPUs (Intel Xeon), summing to 2.0 min.", "r²SCAN+rVV10 relaxation (22 atoms, 3×3×3 k-mesh, spin-polarised, 5 steps): 34 s on 16 vCPUs (Intel Xeon).", "r²SCAN+rVV10 single point with band energies, 2 runs (44 atoms, 40 k-points, spin-polarised): 40 s (bands at 14 k-points) and 52 s (bands at 24 k-points) on 16 vCPUs (AMD EPYC).", "Together these used 1.7 vCPU-hours."]}}